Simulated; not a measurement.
{"material": "amorphous SiO₂/largely crystalline HfO₂ with an oxide layer of 50% Ag and 50% Ba", "family": "dipole layers between amorphous silica and largely crystalline hafnia", "design": {"dopant": "Ag", "codopant": "Ba", "share": 50}, "added_cations_1e14_per_cm2": {"Ag": 3.63, "Ba": 3.63}, "method": "Learned potentials made this structure. NEP89 quenched the two films, and PET-MAD relaxed them, and then, with every mass set to 25 u, melted the middle of the stack at 5000 K, held it at 3200 K for 4.5 ps, cooled it to 1400 K in 9 ps and then to 100 K, and relaxed it. r²SCAN at 500 eV (PAW, Γ point, dipole correction) then relaxed it for up to 12 steps, towards 0.12 eV/Å. Atoms tagged 0 stayed where the potentials put them, and those tagged 2 moved as one body. The undoped stacks' and crystalline oxides' values were calculated beforehand in the DFT code, with the same PAW files. A threshold shift is the vacuum step of a blank, which is the same stack with a layer of HfO₂, less this stack's.", "check_against_measurements": "This method missed its check: for six elements, differences between mean shifts were 0.32 V off, where 0.25 was allowed and predicting no change gives 0.44. That supports a large change's direction, and not its size. The other quantities are unchecked. No measured shift was compared for Ag. No measured shift was compared for Ba.", "limits": "There is no silicon channel, gate metal or fixed charge, and the layer was put at the interface by hand. The potentials have no explicit long-range electrostatics. PET-MAD's energies favour large dipoles more than r²SCAN's do, so it probably exaggerates differences between layers. The slab's free faces can set its gap. The melt's height is fixed by an assumed volume for each oxide, which the added thickness mostly repeats.", "note": "This is one small glass. Its step scatters from glass to glass by 0.6 to 1.2 V, depending on the layer, so only the mean of many is a prediction. A state's shares are as the DFT code divides it among the atoms, and another division would give other shares.", "zero_of_the_shifts": "The blank only adds HfO₂ to HfO₂, which should shift nothing, yet its vacuum step lies 0.26 ± 0.05 V from that of the stack with no layer, for an unknown cause. So the zero of these shifts is unsure by about that much, and those from the blank were mostly more negative than the measured ones.", "threshold_shift_of_all_cells_V": {"mean": -1.157, "standard_error": 0.089, "cells": 121, "mean_from_the_stack_with_no_layer": -0.899}, "r2SCAN": {"vacuum_step_hafnia_less_silica_eV": -0.971, "slab_gap_eV": 3.138, "highest_filled_state_shares": {"O": 0.53, "Si": 0.01, "Hf": 0.03, "Ba": 0.01, "Ag": 0.42}, "lowest_empty_state_shares": {"O": 0.46, "Si": 0.01, "Hf": 0.16, "Ba": 0.07, "Ag": 0.3}, "threshold_shift_V": -0.637, "largest_force_left_eV_per_angstrom": 0.319, "dopants": {"Ag": {"effective_coordination_number": 3.02, "oxygen_bond_angstrom": 2.234, "share_of_its_oxygens_on_Si": 0.5, "share_of_its_oxygens_on_Hf": 0.5}, "Ba": {"effective_coordination_number": 5.23, "oxygen_bond_angstrom": 2.722, "share_of_its_oxygens_on_Si": 0.5, "share_of_its_oxygens_on_Hf": 0.5}}, "Si_O_Si_bridges": 45, "oxygens_on_one_Si": 6, "O_O_bonds": 0}, "structure_from_the_learned_potentials": {"cell_angstrom": [10.5, 10.5, 29.0], "elements": "O O O Si O Si O Si O O O Si Si O Si O Si O O Si O O O Si Si O O O Si Si O Si O Si O Si O Si O Si O O Si O Si O O O O Si O O O O O O O O O O Si O Si O Si O O O O O Si O Hf Hf O Hf O O O O O O Hf O Hf Hf O Hf O Hf O O O O O Hf Hf Hf O O Hf O Hf O O O O Hf Hf O O O Hf O O O Hf O O Hf O O O Hf O O O O O O Hf O Hf O O O Hf O O Hf O O Hf O O Ba O Ag Ag Ba Ag O O O Ba Ag Ba O", "tags": "11101001101000111110100100000011100101010110010010110101001111001000111022211212212212111122111211121212112121212212112221222121211121221212122111111111111111", "positions_angstrom": [[2.24, 5.665, 9.714], [3.386, 1.78, 12.023], [4.6, 0.512, 9.889], [3.048, 6.274, 8.451], [5.898, 6.091, 9.952], [3.704, 4.766, 5.986], [3.866, 1.414, 7.496], [4.776, 1.057, 11.434], [0.38, 8.958, 12.594], [5.513, 8.206, 5.371], [6.896, 4.828, 12.051], [8.765, 9.824, 6.304], [5.03, 0.634, 8.313], [2.208, 0.648, 5.547], [1.491, 8.169, 11.74], [5.015, 10.339, 12.456], [5.698, 7.373, 8.978], [3.712, 8.799, 14.312], [8.526, 1.575, 9.828], [8.962, 6.721, 6.495], [5.407, 7.759, 12.394], [8.94, 5.704, 7.775], [10.147, 10.12, 5.459], [0.787, 5.249, 12.735], [7.987, 1.631, 8.29], [7.657, 6.452, 5.524], [0.04, 3.918, 8.932], [5.44, 9.821, 7.422], [5.764, 9.775, 5.815], [8.961, 4.293, 8.571], [2.96, 8.87, 11.871], [4.312, 8.861, 12.802], [2.239, 3.358, 10.523], [3.611, 1.467, 5.896], [2.461, 5.691, 5.383], [7.253, 5.657, 10.721], [8.666, 0.412, 7.494], [9.363, 0.592, 10.824], [1.766, 6.825, 7.63], [0.459, 9.324, 9.102], [6.324, 6.992, 7.569], [8.074, 4.528, 9.882], [3.02, 3.39, 11.961], [6.371, 1.542, 8.363], [6.106, 6.777, 5.963], [9.652, 1.205, 12.277], [8.414, 3.063, 7.641], [5.112, 5.533, 5.56], [1.319, 8.328, 10.08], [1.471, 6.856, 6.021], [8.39, 9.751, 11.144], [9.482, 8.565, 9.188], [4.819, 0.511, 5.219], [4.415, 4.122, 12.36], [8.879, 8.308, 6.9], [5.924, 2.211, 11.583], [3.632, 4.993, 7.606], [3.628, 3.132, 5.573], [1.588, 6.659, 12.445], [0.2, 0.19, 9.966], [8.193, 8.448, 10.168], [8.184, 6.997, 10.943], [1.202, 9.896, 5.966], [1.726, 8.403, 5.486], [5.964, 3.552, 12.589], [1.096, 9.805, 7.57], [4.09, 7.516, 8.649], [7.354, 10.024, 5.487], [6.618, 3.252, 13.997], [1.938, 4.037, 13.016], [1.163, 4.465, 9.996], [10.402, 6.494, 5.753], [4.162, 9.394, 23.347], [9.419, 9.389, 23.359], [5.309, 0.641, 23.781], [2.812, 9.542, 19.579], [6.989, 5.723, 18.07], [0.383, 2.389, 21.962], [9.425, 0.444, 19.139], [5.635, 5.892, 21.962], [5.305, 4.143, 23.776], [4.387, 2.134, 18.041], [4.158, 5.89, 23.346], [8.165, 2.389, 21.776], [5.704, 0.59, 18.631], [1.5, 0.641, 22.244], [1.706, 4.055, 20.011], [3.144, 2.887, 16.488], [7.026, 4.103, 20.084], [0.531, 4.206, 18.148], [0.386, 9.39, 21.964], [8.16, 5.892, 21.775], [4.212, 4.059, 19.751], [3.276, 1.412, 15.303], [9.56, 4.108, 19.822], [1.495, 7.639, 22.24], [3.04, 2.284, 19.699], [8.416, 2.439, 19.515], [6.903, 7.659, 20.067], [2.869, 0.645, 23.719], [0.284, 0.763, 17.626], [0.062, 7.635, 23.774], [5.953, 7.67, 18.127], [5.305, 7.641, 23.777], [4.601, 4.31, 16.611], [7.028, 0.681, 20.151], [8.123, 0.641, 23.737], [8.454, 5.805, 19.506], [4.16, 2.39, 23.349], [1.706, 0.688, 20.161], [2.908, 5.887, 21.757], [7.065, 9.521, 18.11], [1.496, 4.139, 22.241], [2.914, 9.401, 21.759], [5.902, 7.454, 16.236], [5.64, 9.394, 21.967], [2.955, 5.804, 19.668], [1.821, 2.192, 18.008], [2.866, 4.142, 23.715], [9.417, 2.386, 23.358], [0.38, 5.888, 21.958], [10.304, 0.292, 15.818], [8.12, 7.641, 23.732], [6.75, 4.141, 22.258], [0.062, 4.138, 23.776], [1.525, 4.011, 16.267], [2.913, 2.388, 21.758], [9.398, 7.67, 19.514], [2.866, 7.643, 23.709], [9.629, 5.575, 17.739], [8.328, 9.307, 19.7], [4.484, 6.4, 18.579], [9.414, 5.887, 23.358], [10.109, 5.172, 13.794], [8.119, 4.14, 23.732], [8.169, 9.398, 21.776], [5.647, 4.137, 18.376], [0.066, 0.638, 23.779], [2.159, 7.687, 20.127], [6.755, 0.642, 22.261], [1.564, 9.685, 17.986], [5.639, 2.391, 21.968], [6.75, 7.642, 22.259], [9.684, 2.607, 17.769], [4.482, 9.271, 18.291], [8.802, 9.687, 13.903], [1.824, 5.851, 18.074], [4.097, 10.012, 16.148], [6.139, 7.352, 14.249], [3.256, 6.469, 15.881], [8.991, 3.342, 12.423], [6.682, 8.563, 9.53], [6.882, 2.405, 18.141], [0.204, 4.882, 11.241], [8.406, 4.384, 15.583], [0.473, 7.727, 17.913], [1.647, 0.504, 13.656], [4.252, 0.608, 20.014]]}, "structure_after_r2SCAN": {"cell_angstrom": [10.5, 10.5, 29.0], "elements": "O O O Si O Si O Si O O O Si Si O Si O Si O O Si O O O Si Si O O O Si Si O Si O Si O Si O Si O Si O O Si O Si O O O O Si O O O O O O O O O O Si O Si O Si O O O O O Si O Hf Hf O Hf O O O O O O Hf O Hf Hf O Hf O Hf O O O O O Hf Hf Hf O O Hf O Hf O O O O Hf Hf O O O Hf O O O Hf O O Hf O O O Hf O O O O O O Hf O Hf O O O Hf O O Hf O O Hf O O Ba O Ag Ag Ba Ag O O O Ba Ag Ba O", "tags": "11101001101000111110100100000011100101010110010010110101001111001000111022211212212212111122111211121212112121212212112221222121211121221212122111111111111111", "positions_angstrom": [[2.275, 5.662, 9.718], [3.458, 1.799, 11.868], [4.62, 0.474, 9.865], [3.048, 6.274, 8.451], [5.924, 6.06, 9.936], [3.704, 4.766, 5.986], [3.866, 1.414, 7.496], [4.849, 1.055, 11.381], [0.318, 8.966, 12.578], [5.513, 8.206, 5.371], [6.976, 4.817, 12.075], [8.765, 9.824, 6.304], [5.03, 0.634, 8.313], [2.208, 0.648, 5.547], [1.447, 8.242, 11.715], [5.084, 10.296, 12.35], [5.699, 7.361, 8.987], [3.742, 8.932, 14.228], [8.522, 1.577, 9.824], [8.962, 6.721, 6.495], [5.072, 7.618, 12.27], [8.94, 5.704, 7.775], [10.147, 10.12, 5.459], [0.907, 5.315, 12.639], [7.987, 1.631, 8.29], [7.657, 6.452, 5.524], [0.04, 3.918, 8.932], [5.44, 9.821, 7.422], [5.764, 9.775, 5.815], [8.961, 4.293, 8.571], [2.853, 9.066, 11.835], [4.233, 8.915, 12.688], [2.215, 3.314, 10.406], [3.611, 1.467, 5.896], [2.461, 5.691, 5.383], [7.276, 5.652, 10.721], [8.666, 0.412, 7.494], [9.336, 0.594, 10.84], [1.766, 6.825, 7.63], [0.435, 9.337, 9.1], [6.324, 6.992, 7.569], [8.095, 4.524, 9.891], [3.078, 3.394, 11.793], [6.371, 1.542, 8.363], [6.106, 6.777, 5.963], [9.664, 1.26, 12.257], [8.414, 3.063, 7.641], [5.112, 5.533, 5.56], [1.294, 8.321, 10.056], [1.471, 6.856, 6.021], [8.367, 9.768, 11.166], [9.455, 8.582, 9.195], [4.819, 0.511, 5.219], [4.473, 4.163, 12.095], [8.879, 8.308, 6.9], [6.017, 2.184, 11.549], [3.632, 4.993, 7.606], [3.628, 3.132, 5.573], [1.694, 6.742, 12.417], [0.182, 0.19, 9.981], [8.181, 8.465, 10.199], [8.173, 7.004, 10.967], [1.202, 9.896, 5.966], [1.726, 8.403, 5.486], [5.964, 3.544, 12.52], [1.096, 9.805, 7.57], [4.09, 7.516, 8.649], [7.354, 10.024, 5.487], [6.39, 3.303, 14.017], [2.036, 4.093, 12.852], [1.178, 4.476, 9.946], [10.402, 6.494, 5.753], [4.742, 9.649, 22.748], [9.999, 9.644, 22.761], [5.889, 0.896, 23.182], [3.532, 9.789, 19.002], [7.38, 5.975, 17.58], [0.963, 2.644, 21.364], [10.077, 0.666, 18.836], [6.214, 6.148, 21.364], [5.885, 4.398, 23.178], [5.048, 2.467, 17.477], [4.738, 6.145, 22.748], [8.745, 2.644, 21.178], [6.34, 0.869, 18.03], [2.08, 0.896, 21.646], [2.288, 4.305, 19.394], [3.769, 3.154, 15.896], [7.596, 4.322, 19.51], [1.034, 4.468, 17.562], [0.966, 9.645, 21.365], [8.74, 6.147, 21.177], [4.776, 4.41, 19.162], [3.631, 1.739, 14.659], [10.127, 4.388, 19.316], [2.075, 7.894, 21.642], [3.64, 2.588, 19.107], [9.044, 2.668, 18.992], [7.4, 7.98, 19.417], [3.449, 0.9, 23.121], [0.964, 0.953, 17.38], [0.642, 7.89, 23.176], [6.577, 7.954, 17.474], [5.884, 7.896, 23.179], [5.158, 4.693, 16.135], [7.612, 0.907, 19.566], [8.703, 0.896, 23.139], [8.976, 6.001, 18.922], [4.739, 2.645, 22.75], [2.313, 0.918, 19.519], [3.488, 6.142, 21.159], [7.739, 9.825, 17.466], [2.076, 4.394, 21.643], [3.494, 9.656, 21.161], [7.295, 7.805, 15.606], [6.22, 9.649, 21.369], [3.492, 6.147, 19.031], [2.499, 2.417, 17.415], [3.445, 4.397, 23.117], [9.997, 2.641, 22.76], [0.96, 6.143, 21.36], [10.754, 0.295, 15.706], [8.7, 7.896, 23.134], [7.33, 4.396, 21.66], [0.642, 4.393, 23.178], [2.167, 4.315, 15.796], [3.492, 2.643, 21.16], [9.919, 7.858, 18.936], [3.446, 7.898, 23.111], [9.992, 5.668, 17.142], [8.904, 9.546, 19.111], [4.855, 6.991, 17.865], [9.994, 6.142, 22.759], [10.238, 5.231, 13.696], [8.699, 4.395, 23.134], [8.749, 9.653, 21.178], [6.217, 4.272, 17.834], [0.646, 0.893, 23.181], [2.713, 7.982, 19.563], [7.334, 0.897, 21.663], [2.386, 9.919, 17.377], [6.219, 2.646, 21.37], [7.329, 7.897, 21.66], [10.378, 2.743, 17.395], [5.201, 9.605, 17.672], [8.904, 9.716, 14.251], [2.169, 6.222, 17.593], [4.408, 10.485, 15.708], [6.296, 7.572, 13.872], [3.367, 6.632, 15.324], [9.176, 3.387, 12.404], [6.673, 8.55, 9.548], [7.547, 2.636, 17.562], [0.251, 4.977, 11.175], [8.154, 5.127, 15.104], [0.966, 8.209, 17.434], [1.632, 0.634, 13.472], [4.872, 0.906, 19.413]]}, "run_times": ["melt and quench of 2 cells with the learned potential PET-MAD, 64 runs (158 atoms): 1,926 to 5,491 s each on 4 vCPUs (AMD EPYC, Intel Xeon).", "r²SCAN relaxation, 122 runs (158 atoms): 113 to 1,238 s each on 16 vCPUs (AMD EPYC, Intel Xeon).", "HSE06 single point, 3 runs (158 atoms): 436 to 869 s each on 16 vCPUs (AMD EPYC, Intel Xeon)."]}